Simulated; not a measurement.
{"material": "amorphous Sn₃₄Ga₃₃Zn₃₃ oxide", "nominal_atomic_percent": {"Ga": 13.17, "O": 60.08, "Sn": 13.57, "Zn": 13.17}, "how_its_cells_were_made": "The learned potential PET-MAD-S 1.6 cooled 6 melts of about 101 atoms (starting temperature 3300 to 3600 K) at 73 to 79 K/ps, with its pressure corrected to DFT's, to 45% of their starting temperature, and then to 300 K in a few ps. VASP, in r²SCAN+rVV10 without spin, then relaxed each glass's atoms and volume at 0 K. Springs kept the hot anions from pairing. So fast a quench leaves more disorder than a real glass has, and the composition may really crystallise or unmix.", "cell": "Number 2 of 6. One cell's values scatter about the glass's.", "atoms_in_the_cell": {"Ga": 14, "O": 63, "Sn": 14, "Zn": 14}, "structure": {"method": "A learned potential's quench, last relaxed in r²SCAN+rVV10 by our DFT code.", "cubic_cell_side_angstrom": 10.837, "positions_angstrom": {"Ga": [[3.13, 5.44, 6.71], [8.82, 3.37, 4.46], [9.79, 2.1, 8.88], [0.76, 7.3, 7.64], [1.09, 5.2, 1.25], [1.64, 6.68, 3.59], [4.35, 3.72, 10.74], [8.48, 0.02, 4.49], [6.26, 9.91, 1.65], [6.44, 1.55, 6.67], [1.56, 2.15, 0.1], [6.87, 4.05, 8.74], [0.34, 1.48, 6.52], [9.43, 5.23, 9.75]], "O": [[9.19, 1.38, 10.46], [5.66, 9.07, 6.95], [2.11, 3.99, 0.24], [1.78, 4.14, 7.12], [9.17, 6.7, 10.79], [1.02, 0.3, 5.14], [1.42, 0.32, 10.32], [10.63, 7.33, 6.03], [7.31, 5.47, 1.81], [2.51, 8.99, 9.77], [3.56, 3.65, 9.01], [0.2, 6.42, 2.4], [9.23, 9.75, 5.87], [4.76, 3.57, 1.79], [9.37, 1.6, 4.4], [3.84, 9.97, 4.7], [4.74, 0.01, 2.07], [2.07, 1.01, 7.37], [4.37, 5.66, 0.18], [10.22, 9.91, 3.47], [4.27, 8.72, 0.84], [10.3, 4.4, 0.45], [1.68, 8.46, 4.04], [2.44, 6.46, 8.22], [8.51, 7.34, 3.53], [7.11, 6.51, 5.89], [2.17, 4.64, 2.74], [7.08, 0.74, 8.21], [4.89, 5.91, 6.98], [1.57, 9.03, 6.9], [9.56, 3.81, 2.82], [10.77, 5.58, 8.47], [2.25, 10.2, 1.86], [7.53, 2.26, 1.5], [10.11, 9.21, 0.71], [4.25, 0.14, 9.21], [5.29, 5.75, 3.81], [3.05, 1.92, 3.96], [1.58, 6.51, 10.75], [9.88, 2.61, 7.1], [10.74, 8.52, 8.8], [6.83, 0.47, 5.24], [6.97, 3.55, 4.3], [7.65, 8.64, 8.65], [7.16, 5.89, 8.86], [9.36, 4.77, 5.45], [0.66, 2.77, 9.39], [7.75, 10.3, 2.79], [0.75, 2.85, 5.06], [5.27, 7.94, 9.32], [2.08, 5.76, 5.14], [0.38, 1.7, 1.65], [4.03, 4.0, 5.6], [5.96, 3.07, 9.98], [3.36, 1.75, 0.46], [5.58, 8.64, 3.39], [10.42, 0.3, 8.01], [6.51, 10.51, 10.74], [6.57, 3.42, 7.0], [3.14, 7.08, 2.53], [7.19, 8.21, 1.29], [8.63, 3.68, 9.25], [4.6, 1.32, 6.65]], "Sn": [[3.49, 9.02, 2.92], [2.38, 3.79, 4.52], [1.7, 4.55, 9.1], [5.98, 9.97, 8.83], [5.92, 4.78, 5.52], [6.27, 7.25, 7.6], [1.28, 10.12, 8.58], [0.28, 9.19, 5.23], [3.53, 7.32, 10.3], [9.02, 8.84, 2.27], [3.06, 0.67, 5.57], [6.58, 6.96, 2.9], [9.43, 2.66, 1.18], [3.43, 10.52, 0.19]], "Zn": [[0.35, 1.5, 3.62], [7.42, 7.43, 10.31], [9.25, 5.64, 2.05], [3.75, 1.88, 8.34], [4.14, 1.82, 2.34], [9.09, 9.64, 7.85], [0.48, 10.53, 1.26], [8.97, 6.63, 5.39], [6.62, 3.71, 2.34], [7.1, 1.52, 10.52], [5.73, 9.69, 5.13], [0.03, 7.71, 10.59], [4.04, 5.38, 2.21], [10.74, 4.35, 6.63]]}}, "density": {"method": "The volume that VASP's r²SCAN+rVV10 gave after the learned potential's quench.", "known_error": "It was 4% from the measured density (root mean square) in 45 oxide glasses and dense films.", "g_per_cm3": 5.95}, "thermal_conductivity": {"method": "Calculated by the harmonic theory of Allen and Feldman, in r²SCAN+rVV10 without spin, by our plane-wave PAW DFT code. That relaxed the cell's atoms again at its volume, to 0.003 eV/Å, and found its force constants by perturbation theory, at 500 eV and Γ. They were interpolated to 4×4×4 wavevectors, with the long-ranged forces of the Born charges. A mode's diffusivity sums its couplings to the others by the heat flux, and we gave that sum's delta function a Gaussian's standard deviation of 1 meV, which is four spacings of the lower half of the modes. The modes have Bose–Einstein statistics, and the structure is frozen at every temperature. Anharmonicity, the long free paths of sound waves, any electrons' heat and a film's interfaces are left out.", "known_error": "It usually reads low, and it failed its check on films. For about 55 bulk oxide glasses at room temperature, it gave a median 0.8 of the measured value, and 0.65 to 1.1 for eight in ten. About a quarter of those were measured as diffusivities, which we multiplied by our own heat capacities. For 19 oxide and nitride films the median was 0.8 too, but that range was 0.5 to 1.6, and it predicted the changes between one laboratory's films no better than assuming none. In–Zn and In–Ga–Zn oxides read 0.45 to 0.75, and no oxide of Hf or Zr could be checked. Other temperatures are nearly unchecked, and the cold values can be much lower still, as Si₃N₄'s was at 100 K.", "at_300_k_w_per_m_k": 0.824, "along_x_y_and_z_at_300_k_w_per_m_k": [0.755, 0.869, 0.848], "by_temperature_w_per_m_k": {"100 K": 0.454, "150 K": 0.603, "200 K": 0.704, "250 K": 0.775, "300 K": 0.824, "400 K": 0.885, "500 K": 0.918, "600 K": 0.937}}, "dielectric_response": {"method": "Perturbation theory in r²SCAN+rVV10 by our DFT code, on a shifted 2×2×2 mesh, with the ions' part from the harmonic modes at Γ. One soft mode can dominate that part in a cell.", "known_error": "These weren't themselves checked against measurements. In 356 oxide cells both constants were a median 2% above those of a method in VASP, whose static constant erred by about 25% against measured oxides. That one was 1.6 to 1.8 times too high for five of nine films with much La or Zr, and only 0.4 to 0.6 of the four highest measured constants, those of Nb₂O₅, SrTa₂O₆, LaLuO₃ and a bismuth borate.", "electronic_dielectric_constant": 4.03, "static_dielectric_constant": 14.3, "mean_born_charges_e": {"Ga": 3.03, "O": -2.04, "Sn": 3.94, "Zn": 2.2}}, "run_times": ["r²SCAN+rVV10 relaxation, perturbation theory with a field and Allen–Feldman sums in our DFT code (105 atoms): 754 s on 16 vCPUs (AMD EPYC)."]}